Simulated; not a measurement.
{"formula": "Cu2MgAlSe4", "space_group": "I-42m", "property": "band gap", "method": {"name": "HSE06, without phonons or spin–orbit coupling", "program": "dft", "known_error": "In our tests HSE06 left no gap in two magnets that are measured to have one of about 1 eV or more."}, "notes": ["The calculation keeps the crystal's symmetry, so it could miss a gap that needs orbitals or charges to order, or atoms to pair."], "caution": "Some of these results are doubtful; see the notes after them.", "structure": {"cell": {"a": 5.645, "c": 11.297}, "sites": [["Cu", "4d", 0, 0.5, 0.25], ["Mg", "2a", 0, 0, 0], ["Al", "2b", 0, 0, 0.5], ["Se", "8i", 0.2376, 0.2376, 0.3698]], "relaxed_in": "r²SCAN", "starting_structure": "a calculated one from the Alexandria database"}, "values": {"band_gap_eV": 0.0, "sizes_of_the_largest_moments_within_atomic_spheres_μB": {"Cu": 0.2}}, "ground_state": {"method": "r²SCAN", "program": "dft", "energy_above_hull_meV_per_atom": 33, "band_gap_eV": 0.0, "magnetic_order": "ferromagnetic", "kind_of_order_is_decided_in_this_method": false}, "notes_on_the_results": {"notes": ["It isn't counted as a half-metal in HSE06: the majority spin has a gap of 2.80 eV, but the Fermi level lies at or beyond its lower edge.", "HSE06's run for the gap ends with other moments than the ground state's: the net moment per formula unit goes from 0.58 to 1.00 μB.", "The remaining notes are on the crystal's structure and ground state.", "The magnetic order is undecided, since the lowest states are too close to rank with confidence. DFT often gives a metal weak moments that the real one lacks, so this one's may not be real."]}, "run_times": {"this_property": ["HSE06 single point with band energies (8 atoms, 75 k-points, bands at 7 k-points, spin-polarised): 56 s on 16 vCPUs (AMD EPYC).", "PBEsol+U single point (8 atoms, 16 k-points, spin-polarised): 8 s on 4 vCPUs (AMD EPYC).", "HSE06 single point (8 atoms, 75 k-points, spin-polarised): 36 s on 16 vCPUs (AMD EPYC).", "Together these used 25 vCPU-minutes."]}}